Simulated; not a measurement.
{"material": "amorphous SiO₂/largely crystalline HfO₂ with an oxide layer of 50% Po and 50% Ta", "family": "dipole layers between amorphous silica and largely crystalline hafnia", "design": {"dopant": "Po", "codopant": "Ta", "share": 50}, "added_cations_1e14_per_cm2": {"Po": 3.63, "Ta": 3.63}, "method": "Learned potentials made this structure. NEP89 quenched the two films, and PET-MAD relaxed them, and then, with every mass set to 25 u, melted the middle of the stack at 5000 K, held it at 3200 K for 4.5 ps, cooled it to 1400 K in 9 ps and then to 100 K, and relaxed it. r²SCAN at 500 eV (PAW, Γ point, dipole correction) then relaxed it for up to 12 steps, towards 0.12 eV/Å. Atoms tagged 0 stayed where the potentials put them, and those tagged 2 moved as one body. The undoped stacks' and crystalline oxides' values were calculated beforehand in the DFT code, with the same PAW files. A threshold shift is the vacuum step of a blank, which is the same stack with a layer of HfO₂, less this stack's.", "check_against_measurements": "This method missed its check: for six elements, differences between mean shifts were 0.32 V off, where 0.25 was allowed and predicting no change gives 0.44. That supports a large change's direction, and not its size. The other quantities are unchecked. No measured shift was compared for Po.", "limits": "There is no silicon channel, gate metal or fixed charge, and the layer was put at the interface by hand. The potentials have no explicit long-range electrostatics. PET-MAD's energies favour large dipoles more than r²SCAN's do, so it probably exaggerates differences between layers. The slab's free faces can set its gap. The melt's height is fixed by an assumed volume for each oxide, which the added thickness mostly repeats.", "note": "This is one small glass. Its step scatters from glass to glass by 0.6 to 1.2 V, depending on the layer, so only the mean of many is a prediction. A state's shares are as the DFT code divides it among the atoms, and another division would give other shares.", "zero_of_the_shifts": "The blank only adds HfO₂ to HfO₂, which should shift nothing, yet its vacuum step lies 0.26 ± 0.05 V from that of the stack with no layer, for an unknown cause. So the zero of these shifts is unsure by about that much, and those from the blank were mostly more negative than the measured ones.", "threshold_shift_of_all_cells_V": {"mean": -0.796, "standard_error": 0.076, "cells": 125, "mean_from_the_stack_with_no_layer": -0.512}, "r2SCAN": {"vacuum_step_hafnia_less_silica_eV": -1.241, "slab_gap_eV": 2.12, "highest_filled_state_shares": {"O": 0.85, "Si": 0.0, "Hf": 0.03, "Ta": 0.01, "Po": 0.1}, "lowest_empty_state_shares": {"O": 0.44, "Si": 0.03, "Hf": 0.0, "Ta": 0.01, "Po": 0.52}, "threshold_shift_V": -0.455, "largest_force_left_eV_per_angstrom": 0.529, "dopants": {"Po": {"effective_coordination_number": 4.18, "oxygen_bond_angstrom": 2.119, "share_of_its_oxygens_on_Si": 0.38, "share_of_its_oxygens_on_Hf": 0.5}, "Ta": {"effective_coordination_number": 4.82, "oxygen_bond_angstrom": 1.921, "share_of_its_oxygens_on_Si": 0.16, "share_of_its_oxygens_on_Hf": 0.74}}, "Si_O_Si_bridges": 40, "oxygens_on_one_Si": 16, "O_O_bonds": 0}, "structure_from_the_learned_potentials": {"cell_angstrom": [10.5, 10.5, 30.0], "elements": "O O O O O Si Si O O O O O O O Si O O Si O O O Si Si Si Si O O Si O O O Si O Si O O O O O O O Si O O O Si O Si O O Si Si O O Si O Si O O Si Si O O O Si O Si O O Si O Si O O O O Hf Hf O Hf Hf O O O O O O O O Hf O O Hf Hf O Hf O Hf Hf O O O Hf O Hf Hf O Hf O Hf O O O O Hf O Hf Hf O Hf O Hf O Hf O O O O O O O O O O O O O O O Hf Hf Hf O O Ta O Po O O Ta O Po O O Ta O O O O O O Po O O Ta Po O O O O", "tags": "00010000110000011110000101110100111110010010011010111110110100111001111021121221221111122221212221111121122211212212122211121112221211222121211211111111111111111111111111", "positions_angstrom": [[8.595, 2.858, 5.336], [7.49, 2.323, 7.646], [4.572, 2.184, 7.93], [3.643, 6.074, 12.825], [8.938, 7.068, 8.587], [7.246, 3.088, 6.237], [4.482, 1.883, 6.341], [7.182, 4.684, 6.519], [0.191, 10.282, 14.992], [4.934, 0.087, 9.587], [0.291, 10.341, 8.0], [3.583, 8.041, 5.884], [9.866, 8.601, 6.294], [5.073, 6.066, 6.448], [10.054, 2.414, 5.938], [10.384, 3.617, 11.064], [1.255, 5.583, 12.016], [4.806, 1.74, 9.463], [3.496, 2.078, 10.365], [5.875, 2.416, 5.657], [7.478, 7.368, 6.486], [3.532, 6.531, 6.488], [8.811, 2.454, 8.568], [3.592, 8.361, 17.214], [6.568, 6.095, 7.022], [8.307, 3.788, 9.411], [2.656, 9.549, 10.639], [3.434, 2.114, 11.985], [2.935, 6.519, 8.008], [3.243, 5.117, 10.269], [10.207, 0.818, 5.6], [3.209, 9.513, 6.471], [2.844, 3.561, 12.406], [0.062, 9.018, 13.976], [1.198, 9.14, 12.818], [0.374, 0.649, 11.204], [9.03, 1.168, 9.501], [2.65, 5.409, 5.674], [6.499, 6.269, 8.643], [5.991, 2.695, 10.024], [4.184, 0.282, 6.096], [2.167, 3.931, 6.215], [0.829, 5.572, 9.465], [8.343, 9.506, 8.113], [10.048, 2.59, 7.548], [6.083, 6.818, 10.079], [7.778, 3.369, 11.85], [9.527, 10.202, 9.01], [7.333, 7.761, 10.626], [0.786, 3.398, 5.512], [2.791, 5.096, 11.857], [1.655, 10.29, 11.746], [9.664, 9.016, 10.177], [4.8, 7.914, 9.968], [0.136, 5.223, 10.894], [2.064, 4.099, 7.849], [3.882, 9.304, 9.569], [2.542, 0.899, 12.556], [1.741, 9.798, 5.876], [8.907, 7.556, 10.134], [8.673, 8.107, 7.318], [3.147, 9.31, 8.074], [9.457, 6.338, 11.052], [2.613, 5.78, 20.751], [1.194, 6.005, 19.958], [3.262, 2.797, 5.81], [2.335, 5.307, 8.92], [4.978, 1.84, 15.955], [7.34, 3.148, 14.358], [7.044, 3.852, 10.492], [7.686, 6.75, 14.244], [0.245, 10.005, 6.41], [4.045, 2.769, 24.598], [1.39, 0.963, 19.558], [6.628, 0.396, 14.253], [1.604, 2.768, 24.658], [9.636, 1.148, 20.329], [2.753, 4.518, 24.233], [9.253, 8.017, 22.644], [1.009, 9.345, 19.136], [0.164, 6.267, 23.134], [9.294, 9.772, 24.594], [4.965, 9.036, 16.577], [7.975, 6.29, 20.69], [5.084, 6.279, 20.978], [7.002, 8.253, 19.235], [0.074, 2.854, 21.062], [9.293, 2.772, 24.596], [6.852, 2.77, 24.651], [2.752, 1.017, 24.232], [6.533, 1.02, 22.833], [3.008, 3.248, 17.484], [7.999, 4.519, 24.225], [9.186, 4.266, 20.454], [1.603, 9.766, 24.657], [0.166, 2.769, 23.128], [9.256, 1.026, 22.64], [6.74, 5.055, 14.928], [3.416, 0.909, 20.56], [2.95, 7.232, 16.227], [6.267, 5.31, 10.824], [4.265, 7.741, 18.617], [2.752, 8.016, 24.234], [7.847, 0.667, 11.699], [8.796, 7.068, 15.747], [5.414, 6.27, 23.124], [6.528, 4.52, 22.834], [8.0, 8.018, 24.226], [0.914, 1.872, 16.815], [3.566, 7.673, 20.474], [4.005, 1.02, 22.646], [0.746, 4.778, 19.026], [6.852, 6.27, 24.65], [4.046, 9.772, 24.603], [4.076, 4.296, 20.601], [4.004, 8.024, 22.647], [1.368, 2.823, 18.619], [8.002, 1.02, 24.223], [1.281, 1.018, 22.842], [0.168, 9.767, 23.127], [8.624, 5.011, 15.986], [6.492, 1.131, 20.004], [4.478, 1.366, 18.887], [5.415, 2.769, 23.125], [9.851, 8.072, 19.015], [4.83, 4.421, 18.816], [6.697, 2.503, 18.412], [1.279, 4.52, 22.847], [1.605, 6.267, 24.664], [4.048, 6.27, 24.6], [5.188, 10.233, 20.917], [6.853, 9.77, 24.652], [8.301, 4.852, 18.706], [10.42, 9.731, 20.985], [9.25, 4.525, 22.641], [4.001, 4.523, 22.644], [9.294, 6.269, 24.605], [8.025, 10.344, 20.49], [1.281, 8.014, 22.845], [8.707, 8.341, 20.517], [5.414, 9.77, 23.128], [8.14, 3.413, 17.278], [1.736, 7.416, 19.381], [6.53, 8.02, 22.835], [10.077, 0.687, 16.549], [9.684, 2.702, 18.692], [9.418, 2.072, 12.134], [4.902, 1.869, 12.613], [2.368, 9.354, 17.609], [6.716, 8.993, 17.356], [7.157, 6.973, 17.102], [3.474, 5.659, 14.902], [6.247, 4.131, 16.684], [8.223, 9.086, 16.208], [5.768, 2.19, 14.292], [10.497, 7.659, 14.823], [9.133, 9.227, 13.196], [4.967, 3.999, 14.308], [10.483, 6.098, 21.018], [9.926, 0.01, 18.296], [2.665, 9.504, 20.525], [7.222, 9.635, 12.818], [6.778, 0.069, 18.231], [8.037, 2.512, 20.661], [4.859, 2.832, 17.63], [6.65, 6.161, 19.07], [5.229, 2.636, 21.056], [5.236, 6.429, 15.116], [2.689, 2.928, 20.277], [8.661, 1.773, 16.179]]}, "structure_after_r2SCAN": {"cell_angstrom": [10.5, 10.5, 30.0], "elements": "O O O O O Si Si O O O O O O O Si O O Si O O O Si Si Si Si O O Si O O O Si O Si O O O O O O O Si O O O Si O Si O O Si Si O O Si O Si O O Si Si O O O Si O Si O O Si O Si O O O O Hf Hf O Hf Hf O O O O O O O O Hf O O Hf Hf O Hf O Hf Hf O O O Hf O Hf Hf O Hf O Hf O O O O Hf O Hf Hf O Hf O Hf O Hf O O O O O O O O O O O O O O O Hf Hf Hf O O Ta O Po O O Ta O Po O O Ta O O O O O O Po O O Ta Po O O O O", "tags": "00010000110000011110000101110100111110010010011010111110110100111001111021121221221111122221212221111121122211212212122211121112221211222121211211111111111111111111111111", "positions_angstrom": [[8.595, 2.858, 5.336], [7.49, 2.323, 7.646], [4.572, 2.184, 7.93], [3.958, 6.358, 12.587], [8.938, 7.068, 8.587], [7.246, 3.088, 6.237], [4.482, 1.883, 6.341], [7.182, 4.684, 6.519], [1.473, 10.934, 15.168], [5.05, 0.111, 9.482], [0.291, 10.341, 8.0], [3.583, 8.041, 5.884], [9.866, 8.601, 6.294], [5.073, 6.066, 6.448], [10.054, 2.414, 5.938], [10.425, 3.746, 11.323], [1.45, 5.741, 12.03], [4.916, 1.751, 9.44], [3.764, 2.204, 10.484], [5.875, 2.416, 5.657], [7.478, 7.368, 6.486], [3.532, 6.531, 6.488], [8.811, 2.454, 8.568], [4.7, 8.994, 17.08], [6.568, 6.095, 7.022], [8.43, 3.77, 9.483], [2.871, 9.714, 10.62], [3.812, 2.382, 12.104], [2.935, 6.519, 8.008], [3.313, 5.154, 10.218], [10.207, 0.818, 5.6], [3.209, 9.513, 6.471], [3.157, 3.813, 12.495], [0.934, 9.676, 14.287], [1.717, 9.438, 12.9], [0.703, 0.859, 11.259], [9.074, 1.176, 9.527], [2.65, 5.409, 5.674], [6.499, 6.269, 8.643], [6.15, 2.666, 9.914], [4.184, 0.282, 6.096], [2.167, 3.931, 6.215], [0.855, 5.557, 9.512], [8.343, 9.506, 8.113], [10.048, 2.59, 7.548], [6.154, 6.814, 10.098], [7.728, 3.074, 11.875], [9.527, 10.202, 9.01], [7.395, 7.733, 10.658], [0.786, 3.398, 5.512], [2.997, 5.291, 11.833], [2.037, 10.55, 11.756], [9.733, 9.026, 10.159], [4.875, 7.927, 9.93], [0.255, 5.305, 11.006], [2.064, 4.099, 7.849], [4.008, 9.331, 9.517], [2.948, 1.117, 12.596], [1.741, 9.798, 5.876], [8.954, 7.574, 10.143], [8.673, 8.107, 7.318], [3.147, 9.31, 8.074], [9.571, 6.423, 11.11], [3.906, 6.508, 20.654], [2.473, 6.747, 19.891], [3.262, 2.797, 5.81], [2.335, 5.307, 8.92], [6.024, 2.595, 15.861], [8.18, 3.967, 14.176], [7.138, 3.792, 10.528], [8.743, 7.508, 14.287], [0.245, 10.005, 6.41], [5.323, 3.491, 24.54], [2.63, 1.668, 19.502], [7.622, 1.221, 14.243], [2.882, 3.49, 24.601], [10.877, 1.858, 20.27], [4.031, 5.24, 24.175], [10.531, 8.739, 22.586], [2.23, 10.04, 19.05], [1.442, 6.989, 23.076], [10.572, 10.495, 24.537], [5.98, 9.708, 16.325], [9.302, 6.912, 20.69], [6.36, 7.015, 20.908], [8.248, 8.846, 19.243], [1.322, 3.581, 20.96], [10.571, 3.494, 24.539], [8.13, 3.492, 24.594], [4.03, 1.74, 24.174], [7.811, 1.742, 22.776], [4.246, 4.163, 17.544], [9.277, 5.241, 24.168], [10.455, 5.05, 20.412], [2.881, 10.488, 24.599], [1.444, 3.491, 23.07], [10.534, 1.748, 22.583], [7.674, 5.756, 14.861], [4.631, 1.617, 20.538], [4.187, 7.685, 16.29], [6.396, 5.27, 10.834], [5.616, 8.613, 18.497], [4.03, 8.738, 24.176], [8.332, 0.289, 11.801], [9.732, 7.686, 15.938], [6.692, 6.992, 23.066], [7.807, 5.242, 22.777], [9.278, 8.741, 24.168], [2.393, 2.68, 16.743], [4.867, 8.435, 20.398], [5.283, 1.742, 22.589], [1.93, 5.505, 19.018], [8.131, 6.992, 24.592], [5.324, 10.494, 24.546], [5.304, 4.974, 20.569], [5.282, 8.746, 22.59], [2.611, 3.554, 18.618], [9.28, 1.742, 24.166], [2.559, 1.741, 22.785], [1.446, 10.489, 23.07], [9.63, 5.66, 15.895], [7.712, 1.833, 19.934], [5.626, 2.122, 18.852], [6.693, 3.491, 23.068], [11.091, 8.734, 18.951], [6.192, 5.098, 18.851], [7.903, 3.124, 18.266], [2.557, 5.242, 22.789], [2.883, 6.989, 24.607], [5.326, 6.992, 24.543], [6.412, 10.925, 20.855], [8.131, 10.492, 24.594], [9.564, 5.506, 18.626], [11.649, 10.43, 20.904], [10.528, 5.248, 22.584], [5.279, 5.246, 22.586], [10.572, 6.991, 24.548], [9.265, 11.063, 20.368], [2.559, 8.736, 22.788], [9.953, 9.015, 20.462], [6.692, 10.493, 23.071], [9.317, 4.08, 17.197], [3.052, 8.129, 19.27], [7.808, 8.743, 22.778], [11.451, 1.609, 16.558], [10.983, 3.286, 18.465], [9.618, 1.992, 12.205], [5.264, 2.326, 12.819], [3.507, 10.008, 17.482], [7.552, 9.552, 17.445], [7.987, 7.501, 17.079], [4.431, 6.262, 14.64], [7.315, 4.83, 16.606], [8.955, 9.65, 16.198], [6.616, 2.871, 14.1], [11.453, 8.362, 15.19], [9.952, 10.253, 13.823], [5.786, 4.707, 14.294], [11.802, 6.889, 20.98], [11.187, 0.698, 18.176], [3.895, 10.208, 20.45], [8.008, 9.831, 13.569], [7.692, 0.662, 18.232], [9.31, 3.242, 20.505], [6.024, 3.55, 17.555], [7.863, 6.758, 19.136], [6.49, 3.333, 21.002], [6.152, 7.171, 14.378], [3.902, 3.638, 20.307], [10.015, 2.612, 15.965]]}, "run_times": ["melt and quench of 2 cells with the learned potential PET-MAD, 64 runs (170 atoms): 2,126 to 9,686 s each on 4 vCPUs (AMD EPYC, Intel Xeon).", "r²SCAN relaxation, 126 runs (170 atoms): 477 to 2,727 s each on 16 vCPUs (AMD EPYC, Intel Xeon).", "HSE06 single point, 4 runs (170 atoms): 732 to 1,342 s each on 16 vCPUs (AMD EPYC, Intel Xeon)."]}